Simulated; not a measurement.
{"formula": "Pd12AuSn3", "space_group": "P4/mmm", "property": "Bader charges", "method": {"name": "r²SCAN, with Bader's analysis of the density", "program": "our DFT code", "known_error": "In our tests on over 100 crystals, our DFT code's and VASP's mean charges of an element differed by 0.01 e in the median, and by about 0.3 e at most, in perchlorates, where our DFT code's match a calculation with all the electrons."}, "notes": ["Sites are numbered by element in the order of the structure's list, and are given only where an element's atoms differ by 0.05 e or more.", "A Bader charge is not an oxidation state: in a salt it's usually smaller, and in an alloy it also counts how the atoms share the space.", "Our own script averages the atoms' charges, and gives any maximum of the density on a bond between two like atoms of a non-metal or metalloid to those atoms.", "Electrons between the atoms, as in an electride, count as an atom's unless the density has a maximum there.", "The values leave out spin–orbit coupling."], "structure": {"cell": {"a": 4.004, "c": 15.874}, "sites": [["Pd", "1a", 0, 0, 0], ["Pd", "1b", 0, 0, 0.5], ["Pd", "2g", 0, 0, 0.2503], ["Pd", "4i", 0, 0.5, 0.1254], ["Pd", "4i", 0, 0.5, 0.3741], ["Au", "1c", 0.5, 0.5, 0], ["Sn", "1d", 0.5, 0.5, 0.5], ["Sn", "2h", 0.5, 0.5, 0.2461]], "relaxed_in": "r²SCAN", "starting_structure": "a calculated one from the Alexandria database"}, "values": {"mean_charges_e": {"Pd": -0.21, "Au": -0.19, "Sn": 0.89}, "charges_of_unlike_sites_e": {"Pd1": 0.01, "Pd2": -0.29, "Pd3": -0.27, "Pd4": -0.14, "Pd5": -0.28}, "mean_basin_volumes_Å3": {"Pd": 15.9, "Au": 17.7, "Sn": 15.4}}, "ground_state": {"method": "r²SCAN", "program": "our DFT code", "energy_above_hull_meV_per_atom": 21, "magnetic_order": "none"}, "run_times": {"this_property": ["Our DFT code, r²SCAN single point with Bader charges (16 atoms, 864 k-points): 18 s on 16 vCPUs (AMD EPYC)."]}}